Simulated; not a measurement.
{"formula": "AgGeSbO5", "space_group": "C2/c", "property": "Bader charges", "method": {"name": "r²SCAN, with Bader's analysis of the density", "program": "our DFT code", "known_error": "In our tests on over 100 crystals, our DFT code's and VASP's mean charges of an element differed by 0.01 e in the median, and by about 0.3 e at most, in perchlorates, where our DFT code's match a calculation with all the electrons."}, "notes": ["A Bader charge is not an oxidation state: in a salt it's usually smaller, and in an alloy it also counts how the atoms share the space.", "Our own script averages the atoms' charges, and gives any maximum of the density on a bond between two like atoms of a non-metal or metalloid to those atoms.", "The values leave out spin–orbit coupling.", "The remaining notes are on the crystal's structure and ground state.", "r²SCAN puts Cu's and Ag's filled d levels too high, so such a compound's gap is typically 0.8 to 1.5 eV too narrow, and can close."], "structure": {"cell": {"a": 6.84, "b": 8.999, "c": 7.301, "beta": 115.1}, "sites": [["Ag", "4e", 0, 0.3361, 0.25], ["Ge", "4e", 0, 0.6876, 0.25], ["Sb", "4a", 0, 0, 0], ["O", "4e", 0, 0.0754, 0.25], ["O", "8f", 0.1061, 0.2003, 0.6164], ["O", "8f", 0.1964, 0.4319, 0.9195]], "relaxed_in": "r²SCAN", "starting_structure": "a calculated one from the Alexandria database"}, "values": {"mean_charges_e": {"Ag": 0.72, "Ge": 2.5, "Sb": 3.16, "O": -1.28}, "mean_basin_volumes_Å3": {"Ag": 18.0, "Ge": 7.7, "Sb": 8.7, "O": 13.5}}, "ground_state": {"method": "r²SCAN", "program": "our DFT code", "energy_above_hull_meV_per_atom": 17, "magnetic_order": "none"}, "run_times": {"this_property": ["Our DFT code, r²SCAN single point with Bader charges (16 atoms, 192 k-points): 15 s on 16 vCPUs (AMD EPYC)."]}}